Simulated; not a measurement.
{"formula": "SrPtSb", "space_group": "P-6m2", "property": "core-level shift in X-ray photoemission", "of": {"line": "Sb 3d", "reference": "antimony, in space group 166"}, "method": {"name": "r²SCAN without spin–orbit coupling, with a core electron lifted to the Fermi level on one atom in a supercell of 81 atoms, and the valence electrons relaxed (ΔSCF). Our own script subtracts the reference crystal's result", "program": "VASP 6.6.1", "known_error": "In our tests on 43 lines of metals it missed the measured shifts by 0.3 eV on average, and Pd's and Pt's in intermetallics were about 0.6 too high."}, "notes": ["A positive shift is a higher binding energy than the reference's. The initial-state part is from the level's depth in the ground state, and the screening part is positive where the hole is screened less well than in the reference. Satellites, vibrations and surfaces are left out.", "The level's depth is from the crystal's own cell, and the screening part from two runs of the supercell with the same settings, with the hole and without. There the hole's atom is a species of its own, and the others may have softer PAW files.", "The reference was calculated at its measured structure.", "The remaining notes are on the crystal's structure and ground state.", "A real form can lie above another if it is made at high pressure or temperature. DFT can also misrank two forms, as r²SCAN puts rutile above anatase, and hcp Co above bcc."], "values": {"binding_energy_from_the_fermi_level_eV": 527.25, "binding_energy_shift_eV": -0.95, "initial_state_part_eV": -1.03, "screening_part_eV": 0.08, "counted_from": "the Fermi level", "reference_counted_from": "the Fermi level"}, "structure": {"cell": {"a": 4.514, "c": 4.512}, "sites": [["Sr", "1a", 0, 0, 0], ["Pt", "1d", "1/3", "2/3", 0.5], ["Sb", "1f", "2/3", "1/3", 0.5]], "relaxed_in": "r²SCAN+rVV10", "starting_structure": "a calculated one from the Materials Project"}, "ground_state": {"method": "r²SCAN+rVV10", "program": "our DFT code", "energy_above_hull_meV_per_atom": 6, "magnetic_order": "none"}, "notes_on_the_results": {"notes": ["The remaining notes are on the crystal's structure and ground state.", "The crystal lies 6 meV per atom above another structure of this formula, one from Alexandria in space group I4_1md."]}, "run_times": {"this_property": ["VASP, r²SCAN ground state with its core levels, 2 runs: 48 s (2 atoms, 3,584 k-points) and 63 s (3 atoms, 15×15×15 k-mesh) on 16 vCPUs.", "VASP, r²SCAN ΔSCF core-level binding energy from a ground state and a core-hole run, 2 runs (3×3×3 k-mesh): 2.2 min (32 atoms) and 21 min (81 atoms) on 16 vCPUs.", "Together these used 6.8 vCPU-hours.", "Its runs, timed or not, include those on its reference."]}}